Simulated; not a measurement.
{"formula": "Sc2InPuO8", "space_group": "Cmmm", "property": "magnetic ground state among collinear orders", "method": {"name": "r²SCAN+U (U = 1 eV on Pu)", "program": "dft", "known_error": "Our tests don't give its error for the magnetic order of a compound of Np or Pu, and it can choose the wrong order, or give one to a crystal that really has none."}, "notes": ["The moments are spins alone, and a site's is that within a sphere whose radius is about 0.4 of its atom's shortest bond.", "A label such as O2 counts that element's sites, in the structure's order.", "The values with spin–orbit coupling rest on a further run, with no atom moved and the spins started along c. All the others leave it out. A small change in an actinide's spin doesn't show that the coupling matters little.", "The moments on plutonium are the spins alone, without the orbital moment, which opposes the spin and is usually as large or larger. The real moments on plutonium, and their order, may be quite different, or they may vanish.", "With spin–orbit coupling a gap in r²SCAN+U is usually too narrow, so it needn't be nearer the real one than the gap without."], "caution": "Some of these results are doubtful; see the notes after them.", "structure": {"cell": {"a": 6.702, "b": 6.941, "c": 6.574}, "sites": [["Sc", "4k", 0, 0, 0.2361], ["In", "2b", 0.5, 0, 0], ["Pu", "2c", 0.5, 0, 0.5], ["O", "4g", 0.1932, 0, 0], ["O", "4h", 0.2054, 0, 0.5], ["O", "8n", 0, 0.3047, 0.2722]], "relaxed_in": "r²SCAN+U (U = 1 eV on Pu)", "starting_structure": "a calculated one from the Alexandria database"}, "values": {"magnetic_order": "antiferromagnetic", "kind_of_order_is_decided_in_this_method": true, "net_moment_μB_per_formula_unit": 0.0, "site_moments_μB": {"Pu": [1.26, -1.26], "O2": [0.07, -0.07], "O3": [0.08, -0.08]}, "with_spin_orbit": {"sizes_of_spin_moments_μB": {"Pu": 1.14}}, "without_it_on_the_same_k_points": {"sizes_of_spin_moments_μB": {"Pu": 1.26}}, "list_of_orders": [{"order": "the ground state's order (spins opposed in half of the Pu–Pu pairs at 4.82 Å and none at 6.57 Å)", "energy_meV_per_magnetic_atom": -2.5}, {"order": "spins opposed in half of the Pu–Pu pairs at 4.82 Å and all at 6.57 Å", "energy_meV_per_magnetic_atom": -2.4}, {"order": "parallel spins", "energy_meV_per_magnetic_atom": 0}, {"order": "spins opposed in none of the Pu–Pu pairs at 4.82 Å and all at 6.57 Å", "energy_meV_per_magnetic_atom": 0.1}, {"order": "spins opposed in all of the Pu–Pu pairs at 4.82 Å and none at 6.57 Å", "energy_meV_per_magnetic_atom": 0.1}]}, "ground_state": {"method": "r²SCAN+U", "program": "dft", "energy_above_hull_meV_per_atom": 123}, "notes_on_the_results": {"notes": ["By their coarse meshes of k-points, the list's energies can be several meV off.", "Spins are opposed in half of the Pu–Pu pairs at 4.82 Å and in none at 6.57 Å. The spins form alternating (110) layers, 4.8 Å apart.", "This is the lowest state found from seven collinear starts. The list's distances and energies, per Pu, are from rougher runs with fewer k-points, on the structure relaxed from parallel spins. With the full k-points, and relaxed only where that promised a gain, this state lies 2.5 meV per Pu below parallel spins. Relaxing this order promised next to no gain, so its structure is the one to which the parallel start relaxed. The list leaves out further states, from +0.2 up.", "The electrons with a U may settle in several states, and this is the lowest that a search found in this cell."]}}